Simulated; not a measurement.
{"formula": "BiMg2FeO6", "space_group": "R3", "property": "surface energy and band edges", "of": {"face": "(0 1 -1 2)", "terminations": ["2 O, with BiFe at 0.34 Å beneath it as cut", "2 O, with 2 Mg at 0.35 Å beneath it as cut"]}, "method": {"name": "r²SCAN+U (U = 2.5 eV on Fe) on a slab, with HSE06 for the band edges that are marked so", "program": "dft"}, "notes": ["The cut breaks 6.9 Mg–O (2.03 to 2.05 Å), 3.4 Bi–O (2.07 Å) and 3.4 Fe–O (1.97 Å) bonds per nm², for the two new faces together.", "The slab's two sides differ, so its energy and stress are their means, and any pair of numbers is in the order of the terminations.", "With a U, the d or f electrons at a face may have several states, and no other was sought.", "The slab is bare and stoichiometric. A learned potential (PET-OMat) chose its cut and starting positions, from which r²SCAN+U relaxed it, with its middle held.", "The values leave out spin–orbit coupling.", "The remaining notes are on the crystal's structure and ground state.", "In our tests on oxides, the gap in r²SCAN with a U missed measured ones by 0.5 eV on average, and was about as often too wide as too narrow.", "r²SCAN+U can choose the wrong magnetic order, or give one to a crystal that really has none."], "caution": "Some of these results are doubtful; see the notes after them.", "values": {"mean_surface_energy_J_per_m2": null, "ionisation_energy_eV": null, "electron_affinity_eV": null}, "structure": {"cell": {"a": 5.235, "c": 14.054}, "sites": [["Bi", "3a", 0, 0, 0], ["Mg", "3a", 0, 0, 0.2082], ["Mg", "3a", 0, 0, 0.7088], ["Fe", "3a", 0, 0, 0.4973], ["O", "9b", 0.0091, 0.6986, 0.1042], ["O", "9b", 0.0391, 0.3707, 0.2687]], "relaxed_in": "r²SCAN+U (U = 2.5 eV on Fe)", "starting_structure": "a calculated one from the Alexandria database", "slab": {"atoms": 60, "thickness_A": 22.9, "surface_cell": {"a": 5.24, "b": 5.58, "gamma": 90.0}}}, "ground_state": {"method": "r²SCAN+U", "program": "dft", "energy_above_hull_meV_per_atom": 21, "magnetic_order": "antiferromagnetic"}, "notes_on_the_results": {"notes": ["The slab, or the cell that it's set against, may not have kept the crystal's state of spins and orbitals, since the slab has under a quarter of that cell's gap. So its figures are unreliable, and none is given as a value."], "on_the_method": {"known_error": "None applies, since it gives no value."}}, "run_times": {"this_property": ["The learned potential PET-OMat, first guess at the structure, which DFT may not use (20 atoms): 10 s on 4 vCPUs (AMD EPYC).", "The learned potential PET-OMat, screening and relaxations of candidate slabs, 6 runs: from 67 s (at most 96 atoms, 1 face) to 6.5 min (at most 200 atoms, 6 faces) on 16 vCPUs, summing to 17 min.", "r²SCAN+U single point, 34 runs (spin-polarised): from 13 s (20 atoms, 66 k-points) to 87 min (100 atoms, 66 k-points, cell with vacuum) on 16 vCPUs, summing to 5.0 h.", "r²SCAN+U single point, 2 runs (160 atoms, 30 k-points, spin-polarised, cell with vacuum): 10 min each on 32 vCPUs (Intel Xeon).", "r²SCAN+U relaxation in a fixed cell, 5 runs (spin-polarised, cell with vacuum): from 86 s (40 atoms, 12 k-points, 6 steps) to 6.5 min (60 atoms, 49 k-points, 6 steps) on 16 vCPUs (Intel Xeon), summing to 20 min.", "r²SCAN+U relaxation in a fixed cell (160 atoms, 16 k-points, spin-polarised, cell with vacuum, 7 steps): 7.5 min on 32 vCPUs (Intel Xeon).", "r²SCAN+U single point with band energies (60 atoms, 110 k-points, bands at 38 k-points, spin-polarised, cell with vacuum): 8.0 min on 16 vCPUs (Intel Xeon).", "r²SCAN+U single point with band energies (20 atoms, 32 k-points, bands at 1 k-point, spin-polarised): 56 s on 4 vCPUs (Intel Xeon).", "r²SCAN+U single point with band energies (160 atoms, 30 k-points, bands at 14 k-points, spin-polarised, cell with vacuum): 12 min on 32 vCPUs (Intel Xeon).", "HSE06 single point with band energies (20 atoms, 32 k-points, bands at 1 k-point, spin-polarised): 58 s on 16 vCPUs (AMD EPYC).", "HSE06 single point, 2 runs (spin-polarised, cell with vacuum): 2.6 min (40 atoms, 16 k-points) and 26 min (100 atoms, 6 k-points) on 16 vCPUs.", "Together these used 121 vCPU-hours.", "These runs were for 9 cuts of its faces together."]}}